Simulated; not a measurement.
{"formula": "Sc2HfIr2", "space_group": "P-3m1", "property": "optical response and colour of a metal", "method": {"name": "r²SCAN", "program": "dft", "known_error": "In our tests on 21 metals, its reflectance near 633 nm missed the measured one by 4 percentage points in the median, but by 19 to 28 in copper, TiN and AuAl₂, and in an earlier test by 38 in VN."}, "notes": ["The spectrum is that of independent particles, without local fields or spin–orbit coupling. The free electrons' damping isn't calculated, but taken as 0.1 eV. The transitions between bands are smeared by 0.1 eV, and their lifetimes, which would smooth peaks and dips, are left out.", "A reflectance is a flat surface's at normal incidence, and the colour is that of its mirror reflection in daylight. They and ε are means over polarisations. The film is free-standing and has that mean ε, and the sunlight is AM1.5G. The sphere is far smaller than the wavelength, and a value for a range is a mean over photon energy.", "The lowest plasmon is taken as the first energy at which ε₁ rises through zero with an ε₂ under 2, or under 5 if that zero is sharp. The strongest peak of energy loss can lie far higher. Over 8 eV ε₁ often grazes zero, so the plasmon can be many eV wide, and another zero could have counted. Its energy hasn't been tested against measurement."], "values": {"unscreened_plasma_energy_of_free_electrons_eV": 4.41, "least_unscreened_plasma_energy_over_polarisations_eV": 4.29, "polarisation_of_plasmon_and_onset": "none, as they are those of the mean ε", "lowest_plasmon_eV": 12.85, "interband_onset_eV": null, "reflectance_percent": {"450 nm": 51, "550 nm": 53, "633 nm": 50, "650 nm": 49}, "permittivity_at_633_nm": {"ε1": 13, "ε2": 23}, "interband_ε2": {"0.5 eV": 18, "0.75 eV": 12, "1 eV": 9.8, "1.25 eV": 11, "1.5 eV": 12, "2 eV": 23, "3 eV": 11, "5 eV": 15}, "colour_CIELAB": {"L*": 77, "a*": -2, "b*": 2, "C*": 3}, "sunlight_absorbed_by_an_opaque_piece_percent": 50, "daylight_through_a_10_nm_film_percent": 19, "width_of_hyperbolic_range_eV": 0.0, "absorption_of_a_small_sphere_in_water_um2_per_um3": {"400 to 700 nm": 13, "700 to 1350 nm": 6.5}, "mean_interband_ε2_from_800_to_2500_nm": 12}, "structure": {"cell": {"a": 4.467, "c": 5.702}, "sites": [["Sc", "2d", "1/3", "2/3", 0.3453], ["Hf", "1a", 0, 0, 0], ["Ir", "2d", "1/3", "2/3", 0.8397]], "relaxed_in": "r²SCAN", "starting_structure": "a calculated one from the Alexandria database"}, "ground_state": {"method": "r²SCAN", "program": "dft", "energy_above_hull_meV_per_atom": 33, "magnetic_order": "none"}, "notes_on_the_results": {"notes": ["The free electrons' plasma energy is 4.41 eV (4.3 across c and 4.6 along c). The mean ε₁ first rises through zero at 1.02 eV, but with an ε₂ of 12 that is too damped to count as a plasmon. The lowest zero that is sharp, or has little loss, is the plasmon at 12.85 eV.", "Up to 8 eV, the mean ε₂ of the transitions between bands has local peaks of 24 at 2.1 eV and 16 at 4.6 eV. It is already over 1 at 0.3 eV, the lowest energy that is looked at, so no onset is given. A clear window, in which it stays under 1 just above the plasmon, is looked for only where the plasmon lies under 5 eV.", "At 633 nm, by axis, ε is 13 + 27i across c and 13 + 14i along c. Depending on the polarisation, it reflects 54% across c and 43% along c, a contrast of 11 points.", "Between 0.5 and 5 eV, a small sphere of it in water absorbs with its most prominent peak at 3.10 eV, where its cross-section for each volume is 25 μm² per μm³ and ε is −0.62 + 11i for the polarisation that absorbs most. By 5 eV that cross-section has risen further, to 35. The sphere's plasmon needs ε₁ near −3.5 and a small ε₂.", "From 2.52 eV to 3.14 eV, ε₁ is negative for one polarisation and positive for another, and that is the widest of several such stretches. But to count as hyperbolic it has to be larger in size than ε₂ in both, and no such range is 0.05 eV wide. Within that stretch it comes nearest at 2.88 eV, where ε is −3.0 + 15i across c and 2.9 + 11i along c."]}, "run_times": {"this_property": ["r²SCAN single point with independent-particle optics (5 atoms, 800 k-points, 96 bands, k·p interpolation between the k-points): 69 s on 4 vCPUs (AMD EPYC)."]}}